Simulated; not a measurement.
{"formula": "KYHP3O10", "space_group": "P-1", "property": "Bader charges", "method": {"name": "r²SCAN, with Bader's analysis of the density", "program": "our DFT code", "known_error": "In our tests on over 100 crystals, our DFT code's and VASP's mean charges of an element differed by 0.01 e in the median, and by about 0.3 e at most, in perchlorates, where our DFT code's match a calculation with all the electrons."}, "notes": ["Sites are numbered by element in the order of the structure's list, and are given only where an element's atoms differ by 0.05 e or more.", "A Bader charge is not an oxidation state: in a salt it's usually smaller, and in an alloy it also counts how the atoms share the space.", "Our own script averages the atoms' charges, and gives any maximum of the density on a bond between two like atoms of a non-metal or metalloid to those atoms.", "The remaining notes are on the crystal's structure and ground state.", "The gap in r²SCAN is typically 20 to 30% too narrow, by our tests."], "values": {"mean_charges_e": {"K": 0.91, "Y": 2.38, "H": 0.67, "P": 3.87, "O": -1.56}, "charges_of_unlike_sites_e": {"O1": -1.55, "O2": -1.56, "O3": -1.55, "O4": -1.56, "O5": -1.48, "O6": -1.61, "O7": -1.61, "O8": -1.54, "O9": -1.55, "O10": -1.57}, "mean_basin_volumes_Å3": {"K": 20.7, "Y": 12.0, "H": 1.3, "P": 2.8, "O": 16.0}}, "structure": {"cell": {"a": 6.868, "b": 7.643, "c": 8.529, "alpha": 73.44, "beta": 73.69, "gamma": 82.37}, "sites": [["K", "2i", 0.2047, 0.2155, 0.0402], ["Y", "2i", 0.2244, 0.1279, 0.5112], ["H", "2i", 0.3152, 0.7031, 0.0763], ["P", "2i", 0.1471, 0.536, 0.6357], ["P", "2i", 0.3306, 0.7302, 0.8111], ["P", "2i", 0.3317, 0.8104, 0.3411], ["O", "2i", 0.0441, 0.3462, 0.3405], ["O", "2i", 0.1338, 0.9303, 0.3734], ["O", "2i", 0.1352, 0.334, 0.6718], ["O", "2i", 0.1942, 0.8939, 0.7557], ["O", "2i", 0.2581, 0.6456, 0.0061], ["O", "2i", 0.2825, 0.5609, 0.7514], ["O", "2i", 0.282, 0.6013, 0.4463], ["O", "2i", 0.4175, 0.8066, 0.1606], ["O", "2i", 0.4451, 0.2471, 0.2476], ["O", "2i", 0.469, 0.87, 0.4266]], "relaxed_in": "r²SCAN", "starting_structure": "a calculated one from the Materials Cloud three-dimensional crystals database, as copied in the data set Massive Atomic Diversity"}, "ground_state": {"method": "r²SCAN", "program": "our DFT code", "energy_above_hull_meV_per_atom": 0, "magnetic_order": "none"}, "run_times": {"this_property": ["Our DFT code, r²SCAN single point with Bader charges (32 atoms, 100 k-points): 27 s on 16 vCPUs (AMD EPYC)."]}}